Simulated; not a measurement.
{"formula": "Sr2Au3Sn4Bi", "space_group": "P-4m2", "property": "Mössbauer parameters", "of": {"nucleus": "197Au"}, "method": {"name": "r²SCAN", "program": "dft", "known_error": "Those of linear gold(I) were 11 to 38% too small, and those of square-planar gold(III) up to 1.9 mm/s off, most of all where the measured one is near zero."}, "notes": ["Spin–orbit coupling is left out, which can move the gradients at and beside Au, Sn and Bi. In our tests it moved some heavy elements' by next to nothing, and Bi's in Bi₂Se₃ by over half.", "The line was fitted to shifts from −1.47 to +2.45 mm/s, so one outside that range may be further off.", "The remaining notes are on the crystal's structure and ground state.", "r²SCAN puts grey tin, the reference for Sn, about 0.1 eV per atom too far below white tin, the metal (against the real difference in Mehl et al., arXiv:2010.07168). So a metal's formation energy can be about 0.1 eV too high for each Sn atom, as our fit to measured intermetallics also finds, with a wide scatter. That changes its energy above the hull only where elemental Sn is a competing phase."], "values": {"sites": {"Au1": {"isomer_shift_mm_per_s": null, "quadrupole_splitting_mm_per_s": -1.24, "Vzz_1e21_V_per_m2": -11.7, "asymmetry": 0, "Vzz_axis": "along c"}, "Au2": {"isomer_shift_mm_per_s": null, "quadrupole_splitting_mm_per_s": -0.36, "Vzz_1e21_V_per_m2": -3.44, "asymmetry": 0.07, "Vzz_axis": "along c (towards a neighbouring Sn)"}}}, "structure": {"cell": {"a": 4.86, "c": 11.503}, "sites": [["Sr", "2g", 0, 0.5, 0.2618], ["Au", "1a", 0, 0, 0], ["Au", "2g", 0, 0.5, 0.6234], ["Sn", "1c", 0.5, 0.5, 0.5], ["Sn", "1d", 0, 0, 0.5], ["Sn", "2g", 0, 0.5, 0.8547], ["Bi", "1b", 0.5, 0.5, 0]], "relaxed_in": "r²SCAN", "starting_structure": "a calculated one from the Alexandria database"}, "ground_state": {"method": "r²SCAN", "program": "dft", "energy_above_hull_meV_per_atom": 99, "magnetic_order": "none"}, "notes_on_the_results": {"notes": ["The parameters are for atoms at rest. Velocities are for the γ ray of 77.3 keV. The splitting has the sign of eQVzz, for the ground level's tabulated quadrupole moment Q of +547 mb (Stone, IAEA, INDC(NDS)-0833, 2021). A site's number counts its element's sites in the structure's order.", "At Au1 the isomer shift comes out as +2.80 mm/s.", "At Au2 the isomer shift comes out as +2.95 mm/s.", "By Löwdin's projections in the DFT code, Au1's d orbitals hold 9.70 electrons, and dxy + dx²−y² − (dxz + dyz)/2 − dz² is +0.01, with z along the axis of Vzz; Au2's d orbitals hold 9.61 electrons, and dxy + dx²−y² − (dxz + dyz)/2 − dz² is 0.00, with z along the axis of Vzz. These counts move charge from anions to cations, so they compare only between sites with like neighbours, and to about 0.03 electron. A positive imbalance makes Vzz more positive, but uneven p orbitals, which aren't counted, often outweigh it.", "The isomer shift is against a source in Pt, from the density at the nucleus by a straight line that is fitted to the measured shifts of 12 sites. It misses those by nearly a fifth of their range, so the shift isn't given as a value."]}, "run_times": {"this_property": ["r²SCAN single point with electric field gradients (10 atoms, 1,440 k-points): 2.2 min on 4 vCPUs (Intel Xeon).", "r²SCAN single point with electric field gradients on a coarser k-mesh as a check (10 atoms, 726 k-points): 60 s on 4 vCPUs (Intel Xeon).", "r²SCAN single point (10 atoms, 294 k-points): 28 s on 4 vCPUs (AMD EPYC).", "Together these used 15 vCPU-minutes."]}}